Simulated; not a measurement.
{"formula": "Y2Mg", "space_group": "Pnma", "property": "a calculation that gave no result", "of": {"calculation": "magnetocrystalline anisotropy", "settings": {"functional": "r2SCAN", "self-consistent": false}}, "method": {"name": "magnetocrystalline anisotropy, for the crystal as relaxed in r²SCAN", "program": "dft"}, "caution": "The crystal's structure or ground state is in some doubt; see the notes after the results.", "structure": {"cell": {"a": 6.8, "b": 5.388, "c": 9.778}, "sites": [["Y", "4c", 0.0308, 0.25, 0.2113], ["Y", "4c", 0.1784, 0.25, 0.5671], ["Mg", "4c", 0.2, 0.25, 0.8977]], "relaxed_in": "r²SCAN", "starting_structure": "a calculated one from the Open Quantum Materials Database"}, "ground_state": {"method": "r²SCAN", "program": "dft", "energy_above_hull_meV_per_atom": 41, "magnetic_order": "ferromagnetic", "kind_of_order_is_decided_in_this_method": false}, "notes_on_the_results": {"notes": ["The anisotropy is not settled, since the spins' response to spin–orbit coupling could not be solved.", "The remaining notes are on the crystal's structure and ground state.", "Another structure of this formula, one from the Materials Project in space group Cmcm, lies 32 meV per atom below the crystal.", "The magnetic order is undecided, since a rougher run with opposed spins, which are slight within the atomic spheres, ended near or below parallel spins and wasn't followed up. DFT often gives a metal weak moments that the real one lacks, so this one's may not be real."]}, "run_times": {"this_calculation": ["r²SCAN single point with force-theorem magnetic anisotropy, stopped by an error (12 atoms, 120 k-points, spin-polarised): 95 s on 16 vCPUs (Intel Xeon)."]}}